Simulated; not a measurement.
{"material": "V₂C on GaN(10-10)", "family": "contacts to nitride semiconductors", "design": {"semiconductor": "GaN", "face": "(10-10)", "contact": "V2C"}, "name": "V₂C on GaN(10-10)", "semiconductor": "GaN", "semiconductor_face": "(10-10)", "contact": "V2C", "contact_structure": "relaxed from COD 1533881", "contact_space_group": "Pbcn", "spin": "none, so any magnetic order is left out", "terminating_element": null, "segregated_element": null, "method": "Periodic cells of alternating semiconductor and contact, each with two interfaces and its own orientation of the contact, which takes the strain. The learned potential PET-MAD chose each cell's endings and arrangement. Our DFT code then relaxed all but the semiconductor's middle in r²SCAN (PAW, 480 eV). A barrier joins r²SCAN's Fermi level to the bulk's HSE06 band edges through the electrostatic potential in that middle, with spin–orbit coupling in the valence edge. It and the interface energy are means of the cell's two interfaces. The interface energy is against the bulk semiconductor and the strained contact, whose strain energy is the learned potential's, at the chemical potentials given, which are in the middle of any range that is left free, and against the pure element for any added atoms. That with no reservoir has each cell at the potentials that favour it least, of those that the two crystals allow. A relaxation has settled once its forces are under 0.12 eV/Å and the next step promises under 0.03 eV, or once they are under 0.35 eV/Å and two steps have gained under 0.03 eV.", "check_against_measurements": {"summary": "This method failed its comparison with measurements on such contacts. Against published electron barriers of 13 contacts on GaN and AlN, it was 1.16 eV off (root mean square), though studies of n-type and p-type layers differ by more than that among themselves. Within one study, the difference between two contacts was 1.00 eV off, which is worse than the 0.42 eV of predicting none. AlGaN₂, BN, most compounds and interface energies are unchecked. That comparison came before the search was made to favour stoichiometric faces, and a rerun of most of its cases was still worse than predicting none. The calculated gaps of GaN and AlN are 3.15 and 5.61 eV, against a measured 3.43 (Liu et al., MRS Proceedings) and 6.02 (Physical Review B 82, 075208, 2010). So these values are this method's, and aren't known to be a real contact's.", "properties": {}}, "notes": ["with one cell, the barrier is that of the arrangement found, and another search could give a different one", "every interface is clean and at 0 K; the search lets the outer 3 to 4 Å of each crystal mix, which for a reactive metal can take up most or all of the contact, as that may be only 11 Å thick", "the search is short and can miss the lowest arrangement, and the barriers have no image lowering or band bending", "the k-mesh is shifted to leave out the zone's centre, so states at a band's very edge aren't sampled; a negative barrier means that the Fermi level lies in the band, and its size is rough", "VASP supplied the band edges' small steps from the k-mesh to the true extrema, and the spin–orbit shift", "in choosing the cells, any more or less N than a stoichiometric face has was priced at whichever end of the semiconductor's range of chemical potentials favours it least"], "electron_barrier_eV": 0.63, "hole_barrier_eV": 2.52, "hse06_band_gap_eV": 3.15, "interface_energy_J_per_m2": 1.36, "interface_energy_with_no_reservoir_J_per_m2": 2.01, "values_are": "means over the cells", "cells_without_a_result": 0, "barrier_standard_error_eV": 0.27, "barrier_standard_error_is": "from the 0.27 eV by which such a contact's cells usually scatter", "chemical_potentials_against_the_elements_eV": {"Ga": -0.65, "N": -0.65, "V": -0.45, "C": -0.9}, "cells": [{"contact_face": "(010)", "contact_strains_percent": [6.0, 3.8], "area_angstrom2": 49.7, "formula": "C15Ga48N50V36", "electron_barrier_eV": 0.63, "hole_barrier_eV": 2.52, "interface_energy_J_per_m2": 1.36, "k_mesh": [6, 4, 1], "largest_force_eV_per_angstrom": 0.063, "relaxation_settled": true, "thickest_mixed_layer_angstrom": 0.2, "contact_atoms": 51, "contact_atoms_over_3.6_angstrom_from_the_semiconductors": 24, "structure_from_the_learned_potential": {"lattice_angstrom": [[0.0, 5.194, 0.0], [-9.565, 0.0, 0.0], [3.657, 2.563, 34.528]], "species": ["V", "V", "V", "C", "C", "V", "V", "V", "C", "C", "V", "V", "V", "V", "V", "N", "C", "V", "N", "Ga", "Ga", "N", "N", "Ga", "N", "Ga", "N", "Ga", "Ga", "N", "N", "N", "N", "Ga", "Ga", "Ga", "Ga", "N", "Ga", "N", "Ga", "N", "Ga", "N", "Ga", "N", "Ga", "N", "Ga", "N", "Ga", "N", "Ga", "N", "Ga", "N", "Ga", "N", "Ga", "N", "Ga", "N", "Ga", "N", "Ga", "N", "Ga", "N", "Ga", "N", "Ga", "N", "Ga", "N", "Ga", "N", "Ga", "N", "Ga", "N", "Ga", "N", "Ga", "N", "Ga", "Ga", "Ga", "N", "N", "N", "Ga", "N", "N", "Ga", "Ga", "N", "Ga", "N", "Ga", "N", "Ga", "N", "Ga", "N", "Ga", "N", "N", "Ga", "N", "Ga", "N", "Ga", "Ga", "N", "V", "N", "V", "V", "V", "V", "V", "V", "C", "C", "V", "V", "V", "C", "V", "V", "C", "C", "C", "V", "V", "V", "V", "V", "V", "V", "V", "C", "C", "C", "C", "V", "V", "V", "V"], "cartesian_positions_angstrom": [[-3.334, 4.742, -13.263], [-0.952, 1.354, -13.23], [-5.794, 1.347, -13.246], [-2.147, 3.043, -13.217], [-6.992, 3.056, -13.146], [-8.12, 4.786, -13.12], [-5.641, 3.884, -11.905], [-3.4, 2.153, -11.872], [-4.519, 0.411, -11.875], [-9.405, 0.477, -11.831], [-0.999, 3.818, -11.732], [-8.114, 2.264, -11.668], [-5.772, 1.256, -10.63], [-3.343, 4.574, -10.572], [-1.211, 1.118, -10.52], [-2.077, 2.94, -10.414], [-4.739, 2.964, -10.33], [-8.302, 5.191, -10.247], [-6.592, 0.156, -9.324], [-6.57, 3.316, -9.339], [-9.298, 2.837, -9.281], [-2.957, 0.521, -9.174], [-9.544, 0.776, -9.089], [-3.345, 2.385, -9.01], [-0.007, 3.268, -7.402], [-6.388, 5.226, -7.342], [-6.387, 3.252, -7.378], [-3.148, 5.121, -7.336], [-0.008, 5.222, -7.308], [-3.193, 3.178, -7.303], [-4.771, 0.625, -6.484], [-7.966, 0.664, -6.43], [-1.595, 0.623, -6.406], [-7.971, 2.613, -6.449], [-1.57, 2.569, -6.428], [-4.822, 2.582, -6.423], [-4.783, -0.0, -4.594], [-4.789, 3.236, -4.611], [-1.592, -0.008, -4.566], [-1.59, 3.233, -4.611], [-7.97, 0.005, -4.581], [-7.974, 3.243, -4.618], [-6.377, 2.599, -3.682], [-6.377, 0.642, -3.682], [-3.188, 2.599, -3.682], [-3.188, 0.642, -3.682], [0.0, 2.599, -3.682], [0.0, 0.642, -3.682], [-3.188, 0.002, -1.841], [-3.188, 3.239, -1.841], [0.0, 0.002, -1.841], [0.0, 3.239, -1.841], [-6.377, 0.002, -1.841], [-6.377, 3.239, -1.841], [-4.783, 2.599, -0.92], [-4.783, 0.642, -0.92], [-1.594, 2.599, -0.92], [-1.594, 0.642, -0.92], [-7.971, 2.599, -0.92], [-7.971, 0.642, -0.92], [-1.594, 0.002, 0.92], [-1.594, 3.239, 0.92], [-7.971, 0.002, 0.92], [-7.971, 3.239, 0.92], [-4.783, 0.002, 0.92], [-4.783, 3.239, 0.92], [-3.188, 2.599, 1.841], [-3.188, 0.642, 1.841], [0.0, 2.599, 1.841], [0.0, 0.642, 1.841], [-6.377, 2.599, 1.841], [-6.377, 0.642, 1.841], [0.0, 0.002, 3.682], [0.0, 3.239, 3.682], [-6.377, 0.002, 3.682], [-6.377, 3.239, 3.682], [-3.188, 0.002, 3.682], [-3.188, 3.239, 3.682], [-1.598, 2.599, 4.59], [-1.597, 0.642, 4.612], [-7.972, 2.598, 4.581], [-7.971, 0.645, 4.596], [-4.777, 2.598, 4.588], [-4.779, 0.642, 4.61], [-7.972, 5.195, 6.418], [-4.766, 5.194, 6.439], [-1.602, 5.195, 6.442], [-7.976, 3.24, 6.429], [-4.766, 3.239, 6.44], [-1.614, 3.239, 6.443], [-6.37, 2.597, 7.304], [-6.374, 0.645, 7.34], [-9.562, 0.645, 7.351], [-0.014, 2.597, 7.313], [-3.191, 2.592, 7.371], [-3.184, 0.632, 7.418], [-6.381, 5.193, 9.15], [-6.363, 3.246, 9.143], [-9.55, 5.196, 9.17], [-0.033, 3.252, 9.159], [-3.17, 5.181, 9.258], [-3.205, 3.227, 9.26], [-7.974, 2.627, 9.982], [-7.954, 0.681, 10.084], [-1.593, 2.606, 10.101], [-4.802, 0.622, 10.136], [-1.551, 0.636, 10.138], [-4.826, 2.581, 10.12], [-8.032, 3.357, 11.751], [-5.057, 5.157, 11.919], [-5.026, 3.218, 11.957], [-7.942, 0.322, 12.015], [-1.104, 0.612, 12.03], [-1.44, 2.669, 12.098], [-9.244, 2.616, 12.94], [-3.401, 0.372, 13.098], [-6.727, 3.524, 13.099], [-2.194, 3.93, 13.258], [-4.451, 2.046, 13.3], [-6.852, 1.196, 14.35], [-9.343, 4.822, 14.365], [-2.197, 1.254, 14.519], [-8.063, 3.013, 14.47], [-3.325, 3.002, 14.558], [-4.46, 4.739, 14.619], [-9.248, 2.082, 15.733], [-6.945, 3.957, 15.78], [-8.096, 0.427, 15.796], [-2.099, 3.911, 15.86], [-4.505, 2.091, 15.901], [-3.287, 0.412, 15.965], [-5.733, 3.04, 17.182], [-0.868, 2.992, 17.172], [-4.531, 4.709, 17.293], [-9.308, 4.698, 17.194], [-6.88, 1.334, 17.201], [-2.048, 1.321, 17.26], [-6.878, 3.948, 18.534], [-2.061, 3.905, 18.574], [-4.57, 2.123, 18.59], [-9.287, 2.092, 18.541], [-5.722, 0.434, 18.625], [-0.89, 0.403, 18.624], [-8.059, 3.018, 19.899], [-3.34, 3.017, 19.932], [-4.499, 4.713, 20.026], [-9.223, 4.687, 19.96], [-6.9, 1.356, 19.99], [-2.174, 1.32, 19.967]]}, "structure_relaxed_in_r2scan": {"lattice_angstrom": [[0.0, 5.194, 0.0], [-9.565, 0.0, 0.0], [3.683, 2.554, 34.496]], "species": ["V", "V", "V", "C", "C", "V", "V", "V", "C", "C", "V", "V", "V", "V", "V", "N", "C", "V", "N", "Ga", "Ga", "N", "N", "Ga", "N", "Ga", "N", "Ga", "Ga", "N", "N", "N", "N", "Ga", "Ga", "Ga", "Ga", "N", "Ga", "N", "Ga", "N", "Ga", "N", "Ga", "N", "Ga", "N", "Ga", "N", "Ga", "N", "Ga", "N", "Ga", "N", "Ga", "N", "Ga", "N", "Ga", "N", "Ga", "N", "Ga", "N", "Ga", "N", "Ga", "N", "Ga", "N", "Ga", "N", "Ga", "N", "Ga", "N", "Ga", "N", "Ga", "N", "Ga", "N", "Ga", "Ga", "Ga", "N", "N", "N", "Ga", "N", "N", "Ga", "Ga", "N", "Ga", "N", "Ga", "N", "Ga", "N", "Ga", "N", "Ga", "N", "N", "Ga", "N", "Ga", "N", "Ga", "Ga", "N", "V", "N", "V", "V", "V", "V", "V", "V", "C", "C", "V", "V", "V", "C", "V", "V", "C", "C", "C", "V", "V", "V", "V", "V", "V", "V", "V", "C", "C", "C", "C", "V", "V", "V", "V"], "cartesian_positions_angstrom": [[-3.333, 4.714, -13.265], [-0.955, 1.349, -13.223], [-5.824, 1.35, -13.236], [-2.134, 3.044, -13.242], [-7.011, 3.042, -13.15], [-8.139, 4.758, -13.135], [-5.614, 3.882, -11.939], [-3.427, 2.171, -11.911], [-4.535, 0.433, -11.897], [-9.438, 0.463, -11.82], [-0.966, 3.792, -11.76], [-8.178, 2.251, -11.696], [-5.755, 1.267, -10.599], [-3.272, 4.633, -10.644], [-1.252, 1.147, -10.504], [-2.122, 2.969, -10.451], [-4.776, 2.995, -10.328], [-8.281, 5.266, -10.262], [-6.582, 0.207, -9.268], [-6.591, 3.355, -9.356], [-9.201, 2.82, -9.301], [-2.976, 0.547, -9.144], [-9.578, 0.764, -9.078], [-3.364, 2.415, -9.038], [0.007, 3.267, -7.403], [-6.387, 5.23, -7.328], [-6.387, 3.264, -7.358], [-3.147, 5.132, -7.35], [-0.011, 5.217, -7.318], [-3.193, 3.192, -7.298], [-4.768, 0.637, -6.463], [-7.973, 0.67, -6.417], [-1.592, 0.628, -6.394], [-7.971, 2.618, -6.452], [-1.568, 2.572, -6.453], [-4.816, 2.592, -6.434], [-4.782, 0.001, -4.608], [-4.789, 3.238, -4.595], [-1.592, -0.01, -4.58], [-1.588, 3.231, -4.604], [-7.972, 0.005, -4.593], [-7.973, 3.245, -4.6], [-6.377, 2.599, -3.682], [-6.377, 0.642, -3.682], [-3.188, 2.599, -3.682], [-3.188, 0.642, -3.682], [0.0, 2.599, -3.682], [0.0, 0.642, -3.682], [-3.188, 0.002, -1.841], [-3.188, 3.239, -1.841], [0.0, 0.002, -1.841], [0.0, 3.239, -1.841], [-6.377, 0.002, -1.841], [-6.377, 3.239, -1.841], [-4.783, 2.599, -0.92], [-4.783, 0.642, -0.92], [-1.594, 2.599, -0.92], [-1.594, 0.642, -0.92], [-7.971, 2.599, -0.92], [-7.971, 0.642, -0.92], [-1.594, 0.002, 0.92], [-1.594, 3.239, 0.92], [-7.971, 0.002, 0.92], [-7.971, 3.239, 0.92], [-4.783, 0.002, 0.92], [-4.783, 3.239, 0.92], [-3.188, 2.599, 1.841], [-3.188, 0.642, 1.841], [0.0, 2.599, 1.841], [0.0, 0.642, 1.841], [-6.377, 2.599, 1.841], [-6.377, 0.642, 1.841], [0.0, 0.002, 3.682], [0.0, 3.239, 3.682], [-6.377, 0.002, 3.682], [-6.377, 3.239, 3.682], [-3.188, 0.002, 3.682], [-3.188, 3.239, 3.682], [-1.601, 2.599, 4.601], [-1.598, 0.642, 4.605], [-7.972, 2.599, 4.591], [-7.97, 0.645, 4.588], [-4.778, 2.599, 4.599], [-4.779, 0.642, 4.604], [-7.972, 5.199, 6.424], [-4.769, 5.199, 6.45], [-1.609, 5.199, 6.452], [-7.977, 3.244, 6.424], [-4.768, 3.243, 6.435], [-1.622, 3.242, 6.439], [-6.371, 2.603, 7.322], [-6.375, 0.65, 7.334], [-9.564, 0.649, 7.33], [-0.018, 2.601, 7.324], [-3.199, 2.599, 7.394], [-3.191, 0.639, 7.412], [-6.387, 5.206, 9.172], [-6.364, 3.259, 9.139], [-9.555, 5.203, 9.172], [-0.041, 3.26, 9.145], [-3.183, 5.193, 9.284], [-3.219, 3.24, 9.26], [-7.982, 2.626, 9.982], [-7.963, 0.688, 10.068], [-1.601, 2.603, 10.104], [-4.814, 0.645, 10.144], [-1.553, 0.642, 10.104], [-4.837, 2.601, 10.154], [-8.041, 3.356, 11.724], [-5.131, 5.205, 11.956], [-5.05, 3.26, 11.976], [-8.02, 0.325, 12.032], [-1.077, 0.637, 12.032], [-1.482, 2.659, 12.068], [-9.284, 2.674, 12.945], [-3.396, 0.392, 13.119], [-6.768, 3.516, 13.09], [-2.177, 3.957, 13.238], [-4.471, 2.053, 13.311], [-6.831, 1.17, 14.34], [-9.355, 4.766, 14.4], [-2.202, 1.27, 14.508], [-8.051, 2.968, 14.453], [-3.295, 3.015, 14.552], [-4.417, 4.727, 14.611], [-9.232, 2.064, 15.734], [-6.929, 3.91, 15.767], [-8.07, 0.398, 15.776], [-2.048, 3.909, 15.848], [-4.51, 2.084, 15.87], [-3.268, 0.405, 15.951], [-5.723, 3.02, 17.174], [-0.839, 2.972, 17.17], [-4.517, 4.683, 17.253], [-9.273, 4.67, 17.182], [-6.868, 1.319, 17.168], [-2.028, 1.312, 17.238], [-6.863, 3.942, 18.518], [-2.044, 3.889, 18.568], [-4.54, 2.091, 18.561], [-9.26, 2.063, 18.537], [-5.701, 0.414, 18.585], [-0.863, 0.384, 18.586], [-8.033, 3.004, 19.884], [-3.322, 2.989, 19.91], [-4.48, 4.682, 19.98], [-9.207, 4.665, 19.917], [-6.854, 1.36, 19.946], [-2.15, 1.29, 19.92]]}}], "notes_on_the_results": {"notes": ["the search could add or remove atoms at the chemical potentials given, as if from a reservoir, and the interface energy includes what that gained; had the two crystals been their only source, with pure elements left over, the same cells would give 2.01 J/m², or less if those elements reacted in turn"]}, "run_times": ["structure search with the learned potential PET-MAD, 2 runs (149 to 200 atoms): 809 to 1,064 s each on 16 vCPUs (AMD EPYC).", "r²SCAN relaxation in our DFT code (149 atoms): 339 s on 16 vCPUs (Intel Xeon).", "r²SCAN single point in our DFT code (149 atoms): 1,411 s on 16 vCPUs (Intel Xeon)."]}